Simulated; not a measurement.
{"formula": "ZnO", "space_group": "P6_3mc", "property": "surface energy and band edges", "of": {"face": "(1 1 -2 0)", "termination": "ZnO, with ZnO at 1.61 Å beneath it as cut"}, "method": {"name": "r²SCAN on a slab, with HSE06 for the band edges that are marked so", "program": "dft", "known_error": "In our tests on ten faces, ionisation energies were on average 0.4 eV off in HSE06 and 0.8 in r²SCAN, and up to 1.1 and 1.7 too low (MgO), and seven faces' affinities 0.3 and 0.4 eV off on average, and up to 0.9 and 1.2; the surface energy is untested."}, "notes": ["The cut breaks 13.7 Zn–O (1.97 Å) bonds per nm², for the two new faces together.", "The slab is bare and stoichiometric. A learned potential (PET-OMat) chose its cut and starting positions, from which r²SCAN relaxed it, with its middle held. A reconstruction may have been missed.", "The remaining notes are on the crystal's structure and ground state.", "A crystal with this formula and space group has been made, but this one began from another, predicted structure, and needn't have the same arrangement of atoms.", "The gap of an oxide of Zn, Cd, In or tetravalent Sn in r²SCAN is often half the real one."], "values": {"surface_energy_J_per_m2": 1.15, "ionisation_energy_eV": 6.12, "electron_affinity_eV": 4.97, "ionisation_energy_hse06_eV": 6.94, "electron_affinity_hse06_eV": 4.51, "gap_at_face_eV": 1.15, "tensile_surface_stress_averaged_over_directions_N_per_m": -0.5, "outer_atoms_move_out_from_slab_middle_A": {"Zn": -0.22, "O": 0.01}}, "measured": ["Measured on ZnO (phase not stated): electron affinity 4.1 eV (from conduction band level).", "Measured on ZnO (wurtzite, P63mc): electron affinity 4.35 eV.", "Measured on ZnO (zincite, P63mc): ionisation energy 7.8 eV (film, nanostructure, nanocrystalline coating, surface not cleaned in vacuum, XPS valence band edge)."], "structure": {"cell": {"a": 3.223, "c": 20.989}, "sites": [["Zn", "2a", 0, 0, 0], ["Zn", "2b", "1/3", "2/3", 0.1251], ["Zn", "2b", "1/3", "2/3", 0.3749], ["Zn", "2b", "1/3", "2/3", 0.7501], ["O", "2a", 0, 0, 0.094], ["O", "2b", "1/3", "2/3", 0.2191], ["O", "2b", "1/3", "2/3", 0.469], ["O", "2b", "1/3", "2/3", 0.8439]], "relaxed_in": "r²SCAN", "starting_structure": "a calculated one from the Open Quantum Materials Database", "slab": {"atoms": 176, "thickness_A": 17.7, "surface_cell": {"a": 5.58, "b": 20.99, "gamma": 90.0}}}, "ground_state": {"method": "r²SCAN", "program": "dft", "energy_above_hull_meV_per_atom": 7, "magnetic_order": "none"}, "notes_on_the_results": {"notes": ["The remaining notes are on the crystal's structure and ground state.", "The crystal lies 7 meV per atom above another structure of this formula, a measured one (COD 2300450) in space group P6_3mc too but with its atoms arranged differently."]}, "run_times": {"this_property": ["The learned potential PET-OMat, first guess at the structure, which DFT may not use (16 atoms): 11 s on 4 vCPUs (AMD EPYC).", "The learned potential PET-OMat, screening and relaxations of candidate slabs, 5 runs: from 8 s (at most 128 atoms) to 9.3 min (at most 128 atoms, 13 faces) on 16 vCPUs, summing to 18 min.", "r²SCAN relaxation in a fixed cell, 6 runs (cell with vacuum): from 33 s (112 atoms, 3 k-points, 4 steps) to 2.6 min (96 atoms, 14 k-points, 7 steps) on 16 vCPUs (AMD EPYC), summing to 8.3 min.", "r²SCAN single point, 12 runs: from 16 s (64 atoms, 5 k-points, cell with vacuum) to 5.7 min (240 atoms, 8 k-points, cell with vacuum) on 16 vCPUs (AMD EPYC), summing to 17 min.", "r²SCAN single point, 5 runs (16 atoms): from 19 s (63 k-points) to 59 s (234 k-points) on 4 vCPUs (AMD EPYC), summing to 2.6 min.", "r²SCAN single point with band energies, 3 runs (cell with vacuum): from 2.2 min (96 atoms, 18 k-points, bands at 17 k-points) to 9.4 min (240 atoms, 8 k-points, bands at 10 k-points) on 16 vCPUs (AMD EPYC), summing to 16 min.", "r²SCAN single point with band energies, 2 runs (16 atoms, bands at 1 k-point): 8 s (49 k-points) and 14 s (162 k-points) on 4 vCPUs (AMD EPYC).", "HSE06 single point (16 atoms, 162 k-points): 30 s on 16 vCPUs (AMD EPYC).", "HSE06 single point, 3 runs (cell with vacuum): from 1.8 min (64 atoms, 5 k-points) to 5.9 min (160 atoms, 2 k-points) on 16 vCPUs (AMD EPYC), summing to 11 min.", "Together these used 19 vCPU-hours.", "These runs were for 3 cuts of its faces together."]}}